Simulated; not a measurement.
{"formula": "WSeS", "space_group": "P-3m1", "property": "dielectric response", "method": {"name": "r²SCAN perturbation theory for the field, and r²SCAN+rVV10 finite displacements for the vibrations, at 0 K", "program": "dft"}, "notes": ["In our tests on crystals that have gaps under 1.5 eV and no Pb or Bi, the electronic permittivity was up to 40% off.", "The indices and the reflectance, at normal incidence, hold well below the gap and above the vibrations, and the polarisability is by Clausius and Mossotti's relation. A single permittivity is a mean over directions, and the single index and the reflectance follow from the mean electronic permittivity. The principal indices are listed lowest first, and the birefringence is their spread.", "Tensors have x along a and y in the plane of a and b, and a Born tensor is that of the atom at its site's listed position, with a row for each direction of the field. An element's sites are numbered in the structure's order.", "The listed frequencies are harmonic, at Γ and transverse, with each degenerate set given once. Stability away from Γ wasn't calculated.", "The values leave out spin–orbit coupling.", "The remaining notes are on the crystal's structure and ground state.", "With spin–orbit coupling a gap in r²SCAN+rVV10 is usually too narrow, so it needn't be nearer the real one than the gap without."], "caution": "Some of these results are doubtful; see the notes after them.", "values": {"static_permittivity": 11.4, "electronic_permittivity": 11.3, "ionic_permittivity": 0.08, "refractive_index": 3.36, "principal_refractive_indices": [2.429, 3.742, 3.742], "birefringence": 1.314, "reflectance_below_the_gap": 0.293, "electronic_polarisability_Å3_per_formula_unit": 10.7, "static_permittivity_tensor": [[14.1, 0, 0], [0, 14.1, 0], [0, 0, 5.92]], "electronic_permittivity_tensor": [[14.0, 0, 0], [0, 14.0, 0], [0, 0, 5.9]], "born_charges_e": [{"site": "W1", "mean": -0.37, "tensor": [[-0.36, 0, 0], [0, -0.36, 0], [0, 0, -0.4]]}, {"site": "W2", "mean": -0.93, "tensor": [[-1.15, 0, 0], [0, -1.15, 0], [0, 0, -0.5]]}, {"site": "Se1", "mean": 0.45, "tensor": [[0.57, 0, 0], [0, 0.57, 0], [0, 0, 0.22]]}, {"site": "Se2", "mean": 0.47, "tensor": [[0.57, 0, 0], [0, 0.57, 0], [0, 0, 0.25]]}, {"site": "S1", "mean": 0.2, "tensor": [[0.18, 0, 0], [0, 0.18, 0], [0, 0, 0.23]]}, {"site": "S2", "mean": 0.18, "tensor": [[0.18, 0, 0], [0, 0.18, 0], [0, 0, 0.19]]}], "infrared_active_frequencies_cm-1": [17, 29, 177, 252, 254, 290, 314, 346, 419, 428], "permittivity_that_each_adds": [0.0, 0.0, 0.0, 0.07, 0.0, 0.0, 0.0, 0.01, 0.0, 0.0], "other_optical_frequencies_cm-1": [16, 24, 28, 41, 178, 252, 255, 291, 315, 346, 421, 431], "highest_polar_longitudinal_frequency_cm-1": 429}, "measured": ["Measured on WSSe (P3m1): highest zone-centre phonon 422 cm⁻¹ (film, 1 layer, 10 K, Raman).", "Measured on WSSe (Janus 2H-type monolayer, P3m1): highest zone-centre phonon 423 cm⁻¹ (monolayer, 10 K, Raman)."], "structure": {"cell": {"a": 3.232, "c": 25.659}, "sites": [["W", "2d", "1/3", "2/3", 0.1207], ["W", "2d", "1/3", "2/3", 0.6293], ["Se", "2d", "1/3", "2/3", 0.3048], ["Se", "2d", "1/3", "2/3", 0.4365], ["S", "2d", "1/3", "2/3", 0.8191], ["S", "2d", "1/3", "2/3", 0.9393]], "relaxed_in": "r²SCAN+rVV10", "starting_structure": "a calculated one from the Alexandria database"}, "ground_state": {"method": "r²SCAN+rVV10", "program": "dft", "energy_above_hull_meV_per_atom": 13, "magnetic_order": "none"}, "notes_on_the_results": {"notes": ["The least direct gap is only 0.94 eV in r²SCAN, whose gaps are usually too narrow, so the electronic permittivity and the figures that follow from it may be too large. In our tests r²SCAN's ε∞ was 7% above measurement in GaAs, but 29% in Cu₂O, whose band edge has d states.", "Of the 0.08 that the ions add to the mean permittivity, 0.07 comes from the vibration at 252 cm⁻¹ (kinetic energy 54% Se and 46% W). The polar vibrations' mean frequency, weighted by what each adds and taken over inverse squares, is 262 cm⁻¹. That leaves out those under 252 cm⁻¹, which together add under 0.01.", "The lowest optical vibration's kinetic energy is 61% W and 31% Se, and the highest one's 76% S and 24% W.", "The lowest frequency is too near zero to tell whether the crystal would distort, since for such a vibration a real one under 20 cm⁻¹ can't be told from an imaginary one.", "The structure's symmetry forbids piezoelectricity.", "The remaining notes are on the crystal's structure and ground state.", "At its size, the gap in r²SCAN+rVV10 is typically 20 to 40% too narrow, by our tests, and can be under half the real one."], "on_the_method": {"known_error": "In our tests against measurements, in r²SCAN, electronic permittivities over 5, in transition metals' compounds, were typically 16% too high (12 crystals), and static ones under 20 in those compounds were 13% off (10, mostly measured at room temperature)."}}, "run_times": {"this_property": ["r²SCAN+rVV10 finite-difference Γ-point phonons with their ground state (12 atoms, 144 k-points): 93 s on 16 vCPUs (AMD EPYC).", "r²SCAN DFPT permittivity and Born charges with their ground state (12 atoms, 144 k-points, further k-points of its own for the field's response): 28 s on 16 vCPUs (AMD EPYC).", "Together these used 32 vCPU-minutes."]}}